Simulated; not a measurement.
{"formula": "Ba2Mg12In7", "space_group": "P-3", "property": "electric field gradients and quadrupole couplings", "method": {"name": "r²SCAN", "program": "dft", "known_error": "In our tests on 74 crystals, 83 quadrupole couplings of various elements lay typically 10% from the measured ones, and within 25% four times in five, though small ones can be far off."}, "notes": ["The gradients are for atoms at rest. Vzz is the tensor's principal value of largest size. A coupling is the size of eQVzz/h, for the isotope's tabulated quadrupole moment Q (Stone, IAEA, INDC(NDS)-0833, 2021). A site's number counts its element's sites in the structure's order.", "Spin–orbit coupling is left out, which can move the gradients at and beside In. In our tests it moved some heavy elements' by next to nothing, and Bi's in Bi₂Se₃ by over half."], "caution": "Some of these results are doubtful; see the notes after them.", "values": {"sites": {"Ba": {"Vzz_1e21_V_per_m2": -4.06, "asymmetry": 0.0, "isotope": "137Ba", "quadrupole_coupling_size_MHz": 23.2, "highest_NQR_line_MHz": 11.6}, "Mg1": {"Vzz_1e21_V_per_m2": -0.33, "asymmetry": 0.56, "isotope": "25Mg", "quadrupole_coupling_size_MHz": 1.6, "highest_NQR_line_MHz": 0.456}, "Mg2": {"Vzz_1e21_V_per_m2": 0.93, "asymmetry": 0.65, "isotope": "25Mg", "quadrupole_coupling_size_MHz": 4.47, "highest_NQR_line_MHz": 1.25}, "In1": {"Vzz_1e21_V_per_m2": 12.7, "asymmetry": 0.0, "Vzz_axis": "along c", "isotope": "115In", "quadrupole_coupling_size_MHz": 238, "highest_NQR_line_MHz": 39.6}, "In2": {"Vzz_1e21_V_per_m2": 3.64, "asymmetry": 0.3, "Vzz_axis": "at 42° to its shortest bond (to Mg)", "isotope": "115In", "quadrupole_coupling_size_MHz": 67.9, "highest_NQR_line_MHz": 11.2}}}, "structure": {"cell": {"a": 11.744, "c": 4.695}, "sites": [["Ba", "2d", "1/3", "2/3", 0.2463], ["Mg", "6g", 0.0476, 0.4285, 0.7489], ["Mg", "6g", 0.1194, 0.2665, 0.2527], ["In", "1a", 0, 0, 0], ["In", "6g", 0.1188, 0.709, 0.7488]], "relaxed_in": "r²SCAN", "starting_structure": "a calculated one from the Alexandria database"}, "ground_state": {"method": "r²SCAN", "program": "dft", "energy_above_hull_meV_per_atom": 35, "magnetic_order": "none"}, "notes_on_the_results": {"notes": ["At In2, a coarser mesh of k-points changes the gradient by 9%.", "By Löwdin's projections, In1's p orbital along the axis of Vzz holds 0.93 electrons, and the two across it 1.10 each on average; In2's p orbital along the axis of Vzz holds 1.11 electrons, and the two across it 1.19 each on average. These counts move charge from anions to cations, so they compare only between sites with like neighbours, and to about 0.03 electron. In our tests an imbalance of under 0.2 electron followed the gradient poorly.", "At Ba, Mg1 and Mg2, a coarser mesh of k-points may change the gradient by up to a quarter, or by 0.04 × 10²¹ V/m² where it is small."]}, "run_times": {"this_property": ["r²SCAN single point with electric field gradients, 2 runs (21 atoms): 16 s (192 k-points) and 26 s (375 k-points) on 16 vCPUs (AMD EPYC).", "r²SCAN single point (21 atoms, 192 k-points): 28 s on 16 vCPUs (AMD EPYC).", "Together these used 19 vCPU-minutes."]}}